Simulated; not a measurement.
{"formula": "Sr2MnGaTe5", "space_group": "Cmc2_1", "property": "phonon spectrum", "method": {"name": "harmonic phonons by finite displacements in r²SCAN+rVV10", "program": "The DFT code for the forces and phonopy 4.13 for the dynamical matrices, with our own scripts for the force constants, their interpolation and the sums", "known_error": "In our tests on crystals that r²SCAN makes magnetic metals, the highest optical frequency at Γ, without any longitudinal shift, was typically 4% from the measured one and at worst 19% (12 crystals), but it gave a stable ferromagnet (hcp Co) a large imaginary mode in two programs. Those tests had phonopy's usual interpolation, and not this one, which hasn't been tested against measurement. It's least sure for the softest sound waves, which it can make too stiff or too soft, and so for the displacements, above all in layers, chains or molecules."}, "notes": ["The force constants are from frozen waves at 6 distinct wavevectors, on a superlattice that is at least 8 Å across. The softest waves were calculated again with more k-points.", "The electrons are smeared by 0.15 eV, which weakens any anomaly that comes from the Fermi surface.", "On a superlattice under 10 Å across the displacements may be off by 5% or more, since it has few of the long waves on which they rest.", "The sums over the modes are given whether or not the crystal survives to each temperature, and leave out anharmonicity, thermal expansion, the electrons' part and the spins' part.", "The k-points can move a metal's low modes far: in our tests a denser mesh raised one by half in one metal, and made a large imaginary one real in another.", "An instability that the Fermi surface causes between the calculated wavevectors could be missed, as could a weak one to a uniform strain.", "The Debye temperature is that of a Debye spectrum with the same mean frequency, and can lie far from the usual one, which rests on the sound waves.", "Wavevectors q are in the reciprocal axes of the conventional cell. After ≡ comes the shortest equivalent one.", "The values leave out spin–orbit coupling.", "The remaining notes are on the crystal's structure and ground state.", "r²SCAN+rVV10 can give a metal moments that are too large, or that the real one lacks, and can choose the wrong order."], "caution": "The crystal's structure or ground state is in some doubt; see the notes after the results.", "values": {"has_imaginary_modes": false, "highest_frequency_cm-1": 238, "optical_frequencies_at_gamma_cm-1": [28, 34, 36, 37, 40, 46, 46, 47, 51, 51, 52, 56, 62, 62, 63, 70, 79, 79, 79, 85, 86, 88, 95, 96, 96, 99, 106, 107, 111, 112, 117, 124, 127, 128, 130, 133, 139, 143, 144, 163, 163, 166, 169, 180, 182, 189, 190, 191, 195, 230, 238], "frequencies_at_zone_boundary_cm-1": {"q = (1, 0, 0) ≡ (0, 1, 0)": [11, 26, 27, 27, 28, 29, 37, 37, 45, 48, 48, 50, 50, 52, 58, 62, 63, 69, 70, 70, 77, 81, 81, 85, 86, 91, 92, 98, 100, 107, 110, 112, 112, 117, 123, 127, 128, 132, 133, 140, 144, 146, 167, 167, 167, 169, 180, 181, 189, 191, 191, 195, 230, 238], "q = (0, 0, 1/2)": [16, 16, 23, 23, 28, 28, 44, 44, 46, 46, 50, 50, 50, 50, 56, 56, 63, 63, 72, 72, 81, 81, 81, 81, 91, 91, 98, 98, 105, 105, 107, 107, 114, 114, 126, 126, 128, 128, 136, 136, 145, 145, 163, 163, 168, 168, 181, 181, 190, 190, 192, 192, 235, 235], "q = (1, 0, 1/2) ≡ (0, 1, 1/2)": [20, 20, 29, 29, 31, 31, 39, 39, 41, 41, 51, 51, 54, 54, 60, 60, 67, 67, 71, 71, 72, 72, 83, 83, 88, 88, 95, 95, 107, 107, 109, 109, 114, 114, 126, 126, 128, 128, 136, 136, 146, 146, 167, 167, 168, 168, 180, 180, 190, 190, 192, 192, 235, 235], "q = (1/2, 1/2, 0)": [39, 44, 47, 50, 51, 52, 55, 56, 58, 62, 63, 65, 65, 67, 71, 74, 76, 77, 79, 80, 83, 84, 88, 89, 93, 93, 98, 98, 101, 102, 103, 105, 122, 131, 132, 136, 137, 139, 139, 141, 145, 146, 158, 159, 165, 165, 175, 176, 192, 192, 195, 200, 217, 221], "q = (1/2, 1/2, 1/2)": [42, 42, 48, 48, 53, 53, 56, 56, 59, 59, 64, 64, 65, 65, 73, 73, 75, 75, 78, 78, 81, 81, 89, 89, 94, 94, 98, 98, 100, 100, 106, 106, 125, 125, 135, 135, 138, 138, 141, 141, 145, 145, 158, 158, 165, 165, 175, 175, 192, 192, 197, 197, 219, 219]}, "dispersion_cm-1": {"(ζ, 0, 0)": {"ζ = 0": [0, 0, 0, 28, 34, 36, 37, 40, 46, 46, 47, 51, 51, 52, 56, 62, 62, 63, 70, 79, 79, 79, 85, 86, 88, 95, 96, 97, 99, 106, 107, 111, 112, 117, 124, 127, 128, 130, 133, 139, 143, 144, 163, 163, 166, 169, 180, 182, 189, 190, 191, 195, 230, 238], "ζ = 1/2*": [40, 44, 46, 50, 51, 53, 54, 56, 57, 62, 63, 64, 66, 68, 70, 75, 76, 77, 78, 81, 81, 86, 87, 88, 93, 94, 96, 100, 101, 103, 103, 105, 122, 131, 132, 136, 137, 138, 141, 141, 145, 146, 158, 159, 165, 165, 175, 176, 192, 192, 195, 200, 217, 221], "ζ = 1": [11, 26, 27, 27, 28, 29, 37, 37, 45, 48, 48, 50, 50, 52, 58, 62, 63, 69, 70, 70, 77, 81, 81, 85, 86, 91, 92, 98, 100, 107, 110, 112, 112, 117, 123, 127, 128, 132, 133, 140, 144, 146, 167, 167, 167, 169, 180, 181, 189, 191, 191, 195, 230, 238]}, "(0, ζ, 0)": {"ζ = 0": [0, 0, 0, 28, 34, 36, 37, 40, 46, 46, 47, 51, 51, 52, 56, 62, 62, 63, 70, 79, 79, 79, 85, 86, 88, 95, 96, 97, 99, 106, 107, 111, 112, 117, 124, 127, 128, 130, 133, 139, 143, 144, 163, 163, 166, 169, 180, 182, 189, 190, 191, 195, 230, 238], "ζ = 1/2*": [10, 14, 20, 28, 29, 34, 37, 38, 42, 47, 50, 52, 52, 55, 58, 59, 63, 65, 68, 76, 78, 80, 85, 85, 89, 90, 93, 98, 100, 107, 108, 112, 112, 116, 123, 127, 128, 132, 133, 140, 144, 146, 164, 166, 166, 169, 180, 181, 189, 191, 191, 195, 230, 238], "ζ = 1": [11, 26, 27, 27, 28, 29, 37, 37, 45, 48, 48, 50, 50, 52, 58, 62, 63, 69, 70, 70, 77, 81, 81, 85, 86, 91, 92, 98, 100, 107, 110, 112, 112, 117, 123, 127, 128, 132, 133, 140, 144, 146, 167, 167, 167, 169, 180, 181, 189, 191, 191, 195, 230, 238]}, "(0, 0, ζ)": {"ζ = 0": [0, 0, 0, 28, 34, 36, 37, 40, 46, 46, 47, 51, 51, 52, 56, 62, 62, 63, 70, 79, 79, 79, 85, 86, 88, 95, 96, 97, 99, 106, 107, 111, 112, 117, 124, 127, 128, 130, 133, 139, 143, 144, 163, 163, 166, 169, 180, 182, 189, 190, 191, 195, 230, 238], "ζ = 1/4*": [8, 12, 15, 25, 31, 34, 39, 41, 47, 47, 48, 50, 51, 53, 56, 60, 63, 66, 66, 77, 78, 79, 83, 85, 88, 95, 96, 97, 102, 106, 107, 111, 112, 115, 124, 127, 127, 129, 134, 138, 144, 145, 163, 163, 167, 168, 180, 182, 189, 191, 191, 194, 232, 238], "ζ = 1/2": [16, 16, 23, 23, 28, 28, 44, 44, 46, 46, 50, 50, 50, 50, 56, 56, 63, 63, 72, 72, 81, 81, 81, 81, 91, 91, 98, 98, 105, 105, 107, 107, 114, 114, 126, 126, 128, 128, 136, 136, 145, 145, 163, 163, 168, 168, 181, 181, 190, 190, 192, 192, 235, 235]}}, "density_of_states": {"bin_width_cm-1": 20, "percent_of_modes": [1, 6, 16, 14, 15, 10, 11, 6, 9, 8, 0, 3]}, "mean_frequency_cm-1": 107, "mean_frequency_by_element_cm-1": {"Sr": 99, "Mn": 146, "Ga": 161, "Te": 92}, "debye_temperature_of_the_mean_frequency_K": 206, "widest_gap_cm-1": 17, "branch_groups": [{"branches": 42, "range_cm-1": [0, 146], "kinetic_energy_percent": {"Te": 64, "Sr": 28}}, {"branches": 6, "range_cm-1": [158, 182], "kinetic_energy_percent": {"Mn": 67, "Te": 24}}, {"branches": 4, "range_cm-1": [188, 200], "kinetic_energy_percent": {"Ga": 58, "Te": 28, "Mn": 14}}, {"branches": 2, "range_cm-1": [217, 238], "kinetic_energy_percent": {"Ga": 72, "Te": 27}}], "zero_point_energy_meV_per_atom": 19.9, "vibrational_free_energy_meV_per_atom": {"50 K": 18, "100 K": 11, "200 K": -19, "298 K": -60, "600 K": -231, "1000 K": -518}, "vibrational_entropy_J_per_K_mol_atoms": {"50 K": 8.7, "100 K": 20.3, "200 K": 35.6, "298 K": 45.2, "600 K": 62.3, "1000 K": 75.0}, "isochoric_heat_capacity_J_per_K_mol_atoms": {"50 K": 12.9, "100 K": 20.1, "200 K": 23.5, "298 K": 24.3, "600 K": 24.8, "1000 K": 24.9}, "isochoric_specific_heat_at_298_K_J_per_g_K": 0.233, "mean_on_site_force_constant_N_per_m": {"Sr": 57, "Mn": 76, "Ga": 124, "Te": 79}, "rms_displacement_along_one_axis_at_298_K_Å": {"Sr": 0.134, "Mn": 0.136, "Ga": 0.12, "Te": 0.126}, "rms_displacement_along_one_axis_at_0_K_Å": {"Sr": 0.049, "Mn": 0.053, "Ga": 0.046, "Te": 0.043}, "rms_displacement_by_axis_at_298_K_Å": {"Sr": {"a": 0.109, "b": 0.144, "c": 0.147}, "Mn": {"a": 0.127, "b": 0.145, "c": 0.133}, "Ga": {"a": 0.113, "b": 0.129, "c": 0.119}, "Te": {"a": 0.119, "b": 0.132, "c": 0.126}}}, "structure": {"cell": {"a": 4.248, "b": 20.368, "c": 13.264}, "sites": [["Sr", "4a", 0, 0.1109, 0], ["Sr", "4a", 0, 0.1178, 0.3648], ["Mn", "4a", 0, 0.2279, 0.631], ["Ga", "4a", 0, 0.4301, 0.2139], ["Te", "4a", 0, 0.0459, 0.6024], ["Te", "4a", 0, 0.2772, 0.9928], ["Te", "4a", 0, 0.3032, 0.2614], ["Te", "4a", 0, 0.3593, 0.678], ["Te", "4a", 0, 0.4894, 0.385]], "relaxed_in": "r²SCAN+rVV10", "starting_structure": "a calculated one from the Alexandria database"}, "ground_state": {"method": "r²SCAN+rVV10", "program": "dft", "energy_above_hull_meV_per_atom": 70, "magnetic_order": "ferromagnetic", "kind_of_order_is_decided_in_this_method": false}, "notes_on_the_results": {"notes": ["For the interpolation, each force constant is shared among its pair's periodic images, with weights that fall as the seventh power of their distance, and the shares are then adjusted to meet Born and Huang's conditions of rotational invariance and zero stress. That leaves the modes at the superlattice's own wavevectors as they were calculated.", "The zone's boundary is listed only where a wave doubles the cell. The softest mode there has 60% of its kinetic energy on Te and 31% on Sr. Sr moves furthest.", "The forces are those of its calculated ferromagnetic order at 0 K.", "The dispersion's lines are in the reciprocal axes of the conventional cell, and run from Γ up to the wave that doubles the primitive cell. A point with * is interpolated, which is least sure for the lowest branches, and can make a real mode imaginary, or an imaginary one real. On a superlattice under 10 Å across, a low mode with * can be off by half or more, as one was in our test of HfVGe.", "The remaining notes are on the crystal's structure and ground state.", "The magnetic order is undecided, since the lowest states are too close to rank with confidence."]}, "run_times": {"this_property": ["r²SCAN+rVV10 single point, 182 runs (spin-polarised): from 47 s (18 atoms, 80 k-points) to 14 min (36 atoms, 128 k-points) on 16 vCPUs, summing to 11 h.", "phonopy, phonon spectrum and thermal properties from given force constants (18 atoms): 1 s on 4 vCPUs (AMD EPYC).", "phonopy, phonon spectrum and thermal properties from given force constants (18 atoms): 2 s on 1 vCPU (Intel Xeon).", "phonopy, phonon density of states from given force constants (18 atoms): 1 s on 1 vCPU (Intel Xeon).", "phonopy, phonon dispersion from given force constants (18 atoms): 1 s on 1 vCPU (Intel Xeon).", "Together these used 172 vCPU-hours."]}}